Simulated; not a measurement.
{"formula": "Sr2NiSn8", "space_group": "P4/mmm", "property": "relaxed structure and formation energy", "method": {"name": "r²SCAN", "program": "dft", "known_error": "On alloys and other crystals with few anions or none in our tests, it missed measured formation enthalpies by 0.05 eV per atom and volumes by 1.5% on average. Its competing phases and elements may have used any of our builds. Put on one zero, their energies agreed within 0.13 meV per atom in nine of ten, but about one magnetic run in fifty ended in another state."}, "notes": ["A learned potential took the relaxation's first steps, and DFT finished it. No distortion of lower symmetry was looked for, except any that an order of spins or orbitals brings, so the crystal may be unstable against one.", "The values with spin–orbit coupling rest on a further run, with no atom moved. All the others leave it out.", "The hull is built from a list of measured and predicted phases of these elements, in the same method. Most of those were relaxed by a learned potential and then loosely by DFT, which in a few left the potential's cell as it was.", "In our tests the cohesive energies of 22 transition metals missed by 0.4 eV per atom on average, and a compound carries its elements' errors in proportion.", "The states at the Fermi level are averaged over about 0.1 eV.", "A label such as Sn1 counts that element's sites, in the structure's order.", "The formation energy is relative to fcc Sr (ferromagnetic in r²SCAN, unlike the real metal; the moments lower that metal by about 8 meV per Sr atom), ferromagnetic fcc Ni and grey Sn.", "Our list of phases has no other structure of this formula, so none was compared.", "r²SCAN puts grey tin, the reference for Sn, about 0.1 eV per atom too far below white tin, the metal (against the real difference in Mehl et al., arXiv:2010.07168). So a metal's formation energy can be about 0.1 eV too high for each Sn atom, as our fit to measured intermetallics also finds, with a wide scatter. That changes its energy above the hull only where elemental Sn is a competing phase."], "values": {"formation_energy_eV_per_atom": -0.253, "energy_above_hull_meV_per_atom": 115, "cohesive_energy_eV_per_atom": 3.37, "band_gap_eV": 0.0, "states_at_fermi_level_per_eV_per_atom": 0.39, "unenhanced_sommerfeld_coefficient_mJ_per_K2_per_mol_of_atoms": 0.93, "density_g_per_cm3": 6.84, "volume_Å3_per_atom": 26.11, "magnetic_order": "none", "formation_energy_with_spin_orbit_eV_per_atom": -0.252, "band_gap_with_spin_orbit_eV": 0.0, "states_at_fermi_level_with_spin_orbit_per_eV_per_atom": 0.4, "dimensions_of_bonding": 3, "is_polar": false, "nearest_neighbours_Å": {"Ni–Sn": 2.8, "Sn–Sn": 2.94, "Sr–Sn": 3.36}, "neighbours": {"Sr": "12 Sn (4 at 3.36, 4 at 3.39 and 4 at 3.43 Å)", "Ni": "8 Sn at 2.80 Å [cube]", "Sn1": "8 Sn (4 at 3.36 and 4 at 3.39 Å) and 4 Sr at 3.43 Å", "Sn2": "4 Sr at 3.36 Å and 8 Sn (4 at 3.39 and 4 at 3.43 Å) [cuboctahedron]", "Sn3": "2 Ni at 2.80 Å, 7 Sn (1 at 2.94, 4 at 3.36 and 2 at 3.43 Å) and 2 Sr at 3.39 Å"}, "shortest_distances_of_other_pairs_Å": {"Sr–Ni": 3.89}, "lowest_mixture_of_other_formulas": [{"formula": "SrSn2", "space_group": "P6_3mc", "share_of_atoms": 0.545, "formation_energy_eV_per_atom": -0.604, "structure_is_by_analogy": true}, {"formula": "Sn", "share_of_atoms": 0.273}, {"formula": "NiSn", "space_group": "P6_3/mmc", "share_of_atoms": 0.182, "formation_energy_eV_per_atom": -0.21}], "energy_above_that_mixture_meV_per_atom": 115}, "structure": {"cell": {"a": 4.752, "c": 12.717}, "sites": [["Sr", "2g", 0, 0, 0.3057], ["Ni", "1a", 0, 0, 0], ["Sn", "2e", 0, 0.5, 0.5], ["Sn", "2h", 0.5, 0.5, 0.31], ["Sn", "4i", 0, 0.5, 0.1157]], "relaxed_in": "r²SCAN", "before_relaxation": {"source": "a calculated one from the Alexandria database", "space_group": "P4/mmm", "cell": {"a": 4.774, "c": 12.936}, "sites": [["Sr", "2g", 0, 0, 0.3057], ["Ni", "1a", 0, 0, 0], ["Sn", "2e", 0, 0.5, 0.5], ["Sn", "2h", 0.5, 0.5, 0.3114], ["Sn", "4i", 0, 0.5, 0.1159]]}}, "notes_on_the_results": {"notes": ["No lower state came from starting with parallel or opposed spins."]}, "run_times": {"relaxation_and_ground_state": ["The learned potential PET-OMat, first guess at the structure, which DFT may not use (11 atoms): 8 s on 4 vCPUs (AMD EPYC).", "r²SCAN single point, 5 runs (11 atoms): from 15 s (128 k-points, light settings) to 41 s (324 k-points) on 4 vCPUs (Intel Xeon), summing to 2.4 min.", "r²SCAN single point, 3 runs (22 atoms, 64 k-points, spin-polarised, light settings): 7 to 27 s each on 16 vCPUs, summing to 46 s.", "r²SCAN relaxation (11 atoms, 128 k-points, 4 steps): 5 s on 16 vCPUs (AMD EPYC).", "r²SCAN single point with band energies (11 atoms, 144 k-points, bands at 102 k-points): 12 s on 16 vCPUs (Intel Xeon).", "r²SCAN single point with density of states (11 atoms, 72 k-points, 576-point k-mesh for the density of states): 38 s on 4 vCPUs (Intel Xeon).", "r²SCAN+SOC single point with density of states (11 atoms, 72 k-points, 576-point k-mesh for the density of states): 31 s on 16 vCPUs (Intel Xeon).", "Together these used 38 vCPU-minutes."]}}